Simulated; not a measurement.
{"series": "Ions by the loss of Cl from SiClₙ(OH), in the gas", "what_changes": "the number of Cl ligands, n", "about": "These values are gathered from the members' own records, and the series may have further members that aren't given here. A pair of members is compared in the methods that have both. The methods disagree on it if two put it in opposite orders, each by more than any stated margin, and it's otherwise too close to tell if one is within that margin. Signs are counted likewise. A percentage is null where the mean size is within the margin. Agreement between methods doesn't show that they're right.", "quantities": [{"quantity": "the threshold at 0 K of dissociative attachment, with the electron on what is lost, in eV", "methods_and_checks": ["A threshold is the least energy that an electron has to bring for the parts at rest, with no barrier or resonance calculated, and a negative one means that the step gives out energy. Single points in PySCF, in a triple-zeta basis with diffuse functions (quadruple zeta for CCSD(T)), on ωB97X-D3(BJ) structures, with a shared spin–orbit shift and, unless the value is vertical, zero-point energy. A member may never have been made. Each ion has the lowest form that any start reached. Other isomers weren't searched for, and may lie lower. Thresholds of attachment aren't checked against measurements."], "members": [{"member": "e⁻ + SiCl(OH) → Si(OH) + Cl⁻", "ωB97M-V": 1.16, "PBE0-D3(BJ)": 1.07, "r²SCAN-D4": 1.05, "B2GP-PLYP-D3(BJ)": 1.07, "CCSD(T)": 1.08}, {"member": "e⁻ + SiCl2(OH) → SiCl(OH) + Cl⁻", "ωB97M-V": -1.02, "PBE0-D3(BJ)": -0.65, "r²SCAN-D4": -0.54, "B2GP-PLYP-D3(BJ)": -0.81, "CCSD(T)": -0.87}, {"member": "e⁻ + SiCl3(OH) → SiCl2(OH) + Cl⁻", "ωB97M-V": 1.28, "PBE0-D3(BJ)": 1.16, "r²SCAN-D4": 1.09, "B2GP-PLYP-D3(BJ)": 1.21, "CCSD(T)": 1.29}], "agreement": {"margin": 0.05, "all methods": {"on_each_member's_sign": {"agree": 3, "disagree": 0}, "on_each_pair's_order": {"agree": 2, "disagree": 0, "too_close_to_tell": 1}}, "PBE0-D3(BJ) against ωB97M-V": {"on_each_member's_sign": {"agree": 3, "disagree": 0}, "on_each_pair's_order": {"agree": 3, "disagree": 0}, "mean_difference": 0.0533, "mean_absolute_difference_as_percent_of_the_mean_size": 16.8, "mean_absolute_difference_in_changes_between_members_as_percent_of_their_mean_size": 21.3}, "r²SCAN-D4 against ωB97M-V": {"on_each_member's_sign": {"agree": 3, "disagree": 0}, "on_each_pair's_order": {"agree": 2, "disagree": 0, "too_close_to_tell": 1}, "mean_difference": 0.06, "mean_absolute_difference_as_percent_of_the_mean_size": 22.5, "mean_absolute_difference_in_changes_between_members_as_percent_of_their_mean_size": 29.1}, "B2GP-PLYP-D3(BJ) against ωB97M-V": {"on_each_member's_sign": {"agree": 3, "disagree": 0}, "on_each_pair's_order": {"agree": 3, "disagree": 0}, "mean_difference": 0.0167, "mean_absolute_difference_as_percent_of_the_mean_size": 10.7, "mean_absolute_difference_in_changes_between_members_as_percent_of_their_mean_size": 13.0}, "CCSD(T) against ωB97M-V": {"on_each_member's_sign": {"agree": 3, "disagree": 0}, "on_each_pair's_order": {"agree": 3, "disagree": 0}, "mean_difference": 0.0267, "mean_absolute_difference_as_percent_of_the_mean_size": 6.9, "mean_absolute_difference_in_changes_between_members_as_percent_of_their_mean_size": 10.0}}}, {"quantity": "the threshold at 0 K of dissociative ionisation, in eV", "methods_and_checks": ["A threshold is the least energy that an electron has to bring for the parts at rest, with no barrier or resonance calculated, and a negative one means that the step gives out energy. Single points in PySCF, in a triple-zeta basis with diffuse functions (quadruple zeta for CCSD(T)), on ωB97X-D3(BJ) structures, with a shared spin–orbit shift and, unless the value is vertical, zero-point energy. A member may never have been made. Each ion has the lowest form that any start reached. Other isomers weren't searched for, and may lie lower. The check that follows covers only the members that are marked as within it. On 16 measured thresholds of dissociative ionisation (of halomethanes, three hydrides and three carbonyls), ωB97M-V is off by a mean of 0.25 eV (2.1%), which passes the limit of 3% that was set beforehand, as do its trends."], "members": [{"member": "e⁻ + SiCl(OH) → Si(OH)⁺ + Cl + 2 e⁻", "ωB97M-V": 11.16, "PBE0-D3(BJ)": 11.36, "r²SCAN-D4": 11.43, "B2GP-PLYP-D3(BJ)": 11.16, "CCSD(T)": 11.23}, {"member": "e⁻ + SiCl2(OH) → SiCl(OH)⁺ + Cl + 2 e⁻", "ωB97M-V": 12.01, "PBE0-D3(BJ)": 12.14, "r²SCAN-D4": 12.15, "B2GP-PLYP-D3(BJ)": 12.01, "CCSD(T)": 12.09}, {"member": "e⁻ + SiCl3(OH) → SiCl2(OH)⁺ + Cl + 2 e⁻", "ωB97M-V": 12.26, "PBE0-D3(BJ)": 12.28, "r²SCAN-D4": 12.29, "B2GP-PLYP-D3(BJ)": 12.19, "CCSD(T)": 12.29}], "agreement": {"margin": 0.05, "all methods": {"on_each_member's_sign": {"agree": 3, "disagree": 0}, "on_each_pair's_order": {"agree": 3, "disagree": 0}}, "PBE0-D3(BJ) against ωB97M-V": {"on_each_member's_sign": {"agree": 3, "disagree": 0}, "on_each_pair's_order": {"agree": 3, "disagree": 0}, "mean_difference": 0.117, "mean_absolute_difference_as_percent_of_the_mean_size": 1.0, "mean_absolute_difference_in_changes_between_members_as_percent_of_their_mean_size": 16.4}, "r²SCAN-D4 against ωB97M-V": {"on_each_member's_sign": {"agree": 3, "disagree": 0}, "on_each_pair's_order": {"agree": 3, "disagree": 0}, "mean_difference": 0.147, "mean_absolute_difference_as_percent_of_the_mean_size": 1.2, "mean_absolute_difference_in_changes_between_members_as_percent_of_their_mean_size": 21.8}, "B2GP-PLYP-D3(BJ) against ωB97M-V": {"on_each_member's_sign": {"agree": 3, "disagree": 0}, "on_each_pair's_order": {"agree": 3, "disagree": 0}, "mean_difference": -0.0233, "mean_absolute_difference_as_percent_of_the_mean_size": 0.2, "mean_absolute_difference_in_changes_between_members_as_percent_of_their_mean_size": 6.4}, "CCSD(T) against ωB97M-V": {"on_each_member's_sign": {"agree": 3, "disagree": 0}, "on_each_pair's_order": {"agree": 3, "disagree": 0}, "mean_difference": 0.06, "mean_absolute_difference_as_percent_of_the_mean_size": 0.5, "mean_absolute_difference_in_changes_between_members_as_percent_of_their_mean_size": 4.5}}}, {"quantity": "the threshold at 0 K of dissociative attachment, with the electron on what remains, in eV", "methods_and_checks": ["A threshold is the least energy that an electron has to bring for the parts at rest, with no barrier or resonance calculated, and a negative one means that the step gives out energy. Single points in PySCF, in a triple-zeta basis with diffuse functions (quadruple zeta for CCSD(T)), on ωB97X-D3(BJ) structures, with a shared spin–orbit shift and, unless the value is vertical, zero-point energy. A member may never have been made. Each ion has the lowest form that any start reached. Other isomers weren't searched for, and may lie lower. Thresholds of attachment aren't checked against measurements."], "members": [{"member": "e⁻ + SiCl(OH) → Si(OH)⁻ + Cl", "ωB97M-V": 4.43, "PBE0-D3(BJ)": 4.08, "r²SCAN-D4": 4.04, "B2GP-PLYP-D3(BJ)": 4.24, "CCSD(T)": 4.19}, {"member": "e⁻ + SiCl2(OH) → SiCl(OH)⁻ + Cl", "ωB97M-V": 2.24, "PBE0-D3(BJ)": 2.32, "r²SCAN-D4": 2.44, "B2GP-PLYP-D3(BJ)": 2.3, "CCSD(T)": 2.24}, {"member": "e⁻ + SiCl3(OH) → SiCl2(OH)⁻ + Cl", "ωB97M-V": 2.18, "PBE0-D3(BJ)": 2.24, "r²SCAN-D4": 2.34, "B2GP-PLYP-D3(BJ)": 2.23, "CCSD(T)": 2.24}], "agreement": {"margin": 0.05, "all methods": {"on_each_member's_sign": {"agree": 3, "disagree": 0}, "on_each_pair's_order": {"agree": 2, "disagree": 0, "too_close_to_tell": 1}}, "PBE0-D3(BJ) against ωB97M-V": {"on_each_member's_sign": {"agree": 3, "disagree": 0}, "on_each_pair's_order": {"agree": 3, "disagree": 0}, "mean_difference": -0.07, "mean_absolute_difference_as_percent_of_the_mean_size": 5.5, "mean_absolute_difference_in_changes_between_members_as_percent_of_their_mean_size": 19.1}, "r²SCAN-D4 against ωB97M-V": {"on_each_member's_sign": {"agree": 3, "disagree": 0}, "on_each_pair's_order": {"agree": 3, "disagree": 0}, "mean_difference": -0.01, "mean_absolute_difference_as_percent_of_the_mean_size": 8.5, "mean_absolute_difference_in_changes_between_members_as_percent_of_their_mean_size": 26.2}, "B2GP-PLYP-D3(BJ) against ωB97M-V": {"on_each_member's_sign": {"agree": 3, "disagree": 0}, "on_each_pair's_order": {"agree": 3, "disagree": 0}, "mean_difference": -0.0267, "mean_absolute_difference_as_percent_of_the_mean_size": 3.4, "mean_absolute_difference_in_changes_between_members_as_percent_of_their_mean_size": 11.1}, "CCSD(T) against ωB97M-V": {"on_each_member's_sign": {"agree": 3, "disagree": 0}, "on_each_pair's_order": {"agree": 2, "disagree": 0, "too_close_to_tell": 1}, "mean_difference": -0.06, "mean_absolute_difference_as_percent_of_the_mean_size": 3.4, "mean_absolute_difference_in_changes_between_members_as_percent_of_their_mean_size": 13.3}}}]}